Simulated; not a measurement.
{"material": "amorphous Sb₄₁Ge₂₇Se₃₂", "family": "infrared chalcogenide glasses", "design": {"base": "Sb", "second": "Ge", "second_percent": 27, "third": "Se", "third_percent": 32, "fourth": null, "fourth_percent": 0}, "nominal_atomic_percent": {"Ge": 27.0, "Sb": 41.0, "Se": 32.0}, "method": "One cell of this glass, which learned potentials quenched from the melt and DFT then relaxed. One cell's values scatter about the glass's. The melts were cooled under a load, which was chosen to bring six trial glasses near their measured densities. So fast a quench leaves more disorder than a real glass has, and the composition may really crystallise or unmix. VASP then calculated the cells in r²SCAN+rVV10 at one k-point, without spin. A cell counts as relaxed if no force is over 0.15 eV/Å. A learned potential proposes how the ions follow a strain or a field, and directions in which it slides are pinned. That can leave one cell's modulus a fifth too high. The moduli are Voigt's averages, an upper bound. Neighbours are counted within 0.4 Å of the sum of their covalent radii but not across four-membered rings, and their means are over the atoms. The mean bond length averages each kind of bond's median. The formation energy is from the elements' crystals and molecules, whose runs had their own cutoff and k-meshes, with no correction. The electrons' responses are plain r²SCAN's. The spectrum is of independent electrons on a finer mesh, with the empty bands raised by HSE06's shift. Tauc's line is fitted where α is 100,000 to 400,000 per cm. The index is at 1550 nm, from that spectrum alone. The index leaves out the defects' absorption, below the Tauc gap or under 0.25 eV in r²SCAN. A nearly gapless cell's index can be a fifth from the others'.", "check_against_measurements": {"summary": "Against measurements on chalcogenide films and glasses, this method's mean error, and its root-mean-square error in a change, were: density 3% low and 4% (32 cases, and 1 with no value); Young's modulus 14% low and 20% (32 cases); index 7% high and 11% (18 cases); dielectric constant κ 4% high and 24% (8 cases, and 2 with no value); Tauc gap 22% low and 29% (27 cases). Over amorphous materials of all sorts, they were 1% high and 2% for 50 bond lengths, and 1% high and 13% for 53 coordination numbers. Between like materials the Tauc gap did no better than predicting no change. There were too few cases to judge dielectric constant κ. No formation energy or thermal conductivity was compared.", "properties": {"density": {"bar": "met", "least_change_taken_as_resolved": "10%"}, "Young's modulus": {"bar": "missed, with an error in a change of 20%, against a bar of 13% and 44% for predicting no change", "least_change_taken_as_resolved": "22%"}, "refractive index": {"bar": "missed, with an error in a change of 11%, against a bar of 3.5% and 22% for predicting no change", "least_change_taken_as_resolved": "13%"}, "mean bond length": {"bar": "missed, with an error in a change of 2.7% among films, against a bar of 2% and 22% for predicting no change", "least_change_taken_as_resolved": "4%"}, "mean coordination number": {"bar": "missed, with an error in a change of 13% (15% among films), against a bar of 10% and 69% for predicting no change", "least_change_taken_as_resolved": "17%"}}, "failed": {"Tauc gap, between like materials": "an error in a change of 29%, against a bar of 9% and 24% for predicting no change"}}, "atoms_in_the_cell": {"Ge": 28, "Sb": 42, "Se": 33}, "density_g_per_cm3": 5.344, "youngs_modulus_gpa": 29.777, "mean_coordination": 3.029, "mean_bond_length_angstrom": 2.645, "formation_energy_ev_per_atom": -0.022, "bulk_modulus_gpa": 22.516, "shear_modulus_gpa": 11.635, "failures": [], "structure_from_the_learned_potential": {"cubic_cell_side_angstrom": 14.296, "positions_angstrom": {"Ge": [[10.325, 5.364, 5.702], [8.028, 2.157, 11.233], [8.373, 12.037, 0.256], [2.084, 10.798, 9.488], [1.075, 6.626, 12.119], [6.949, 12.863, 6.454], [8.163, 1.631, 1.691], [12.178, 6.09, 2.76], [2.744, 5.244, 13.589], [2.748, 9.066, 4.946], [13.11, 12.315, 11.974], [9.237, 7.935, 3.606], [1.85, 13.211, 9.86], [5.463, 5.268, 11.277], [4.849, 7.874, 4.348], [3.413, 3.45, 6.732], [5.594, 5.433, 4.611], [2.862, 4.773, 9.522], [7.695, 9.974, 1.521], [5.856, 12.575, 11.348], [14.254, 9.54, 9.102], [13.224, 1.457, 13.124], [10.964, 8.625, 0.275], [4.013, 10.701, 8.025], [12.566, 4.549, 6.32], [5.13, 6.857, 1.129], [5.536, 9.015, 2.256], [13.88, 8.489, 11.348]], "Sb": [[11.266, 1.754, 4.139], [1.635, 8.607, 1.208], [12.206, 1.926, 6.818], [0.435, 12.936, 3.144], [8.622, 0.491, 5.616], [2.77, 13.07, 1.162], [6.9, 3.748, 12.971], [5.444, 12.832, 8.718], [11.607, 11.518, 4.803], [10.545, 12.905, 7.02], [3.173, 11.593, 5.667], [14.276, 3.79, 14.18], [4.083, 2.954, 1.23], [8.69, 13.496, 2.51], [8.119, 4.546, 6.961], [14.004, 8.204, 6.816], [4.652, 1.598, 3.72], [9.286, 5.578, 9.47], [9.483, 4.941, 13.422], [6.097, 1.292, 0.055], [11.669, 13.551, 2.786], [5.351, 8.392, 8.209], [5.395, 13.471, 2.346], [13.668, 2.76, 2.863], [10.944, 7.842, 8.862], [0.435, 0.584, 6.718], [10.795, 11.027, 11.452], [7.337, 2.654, 3.992], [3.297, 13.002, 12.302], [8.111, 13.911, 12.249], [13.228, 5.991, 8.478], [13.557, 13.776, 9.798], [5.773, 11.453, 4.474], [9.12, 2.036, 8.002], [10.388, 2.832, 0.887], [14.194, 5.203, 4.282], [3.71, 0.736, 9.261], [10.428, 3.372, 11.127], [2.952, 10.165, 11.949], [1.378, 1.158, 4.045], [14.224, 12.126, 5.879], [7.654, 9.358, 9.796]], "Se": [[1.38, 3.631, 8.013], [11.627, 8.454, 2.838], [6.071, 10.199, 11.796], [3.278, 4.389, 4.583], [4.65, 6.898, 13.033], [10.059, 5.042, 3.287], [9.856, 13.365, 10.402], [8.752, 10.392, 3.654], [4.791, 4.812, 8.113], [6.796, 1.986, 9.227], [13.864, 4.816, 11.719], [0.754, 9.075, 3.591], [3.355, 3.608, 11.529], [10.311, 7.715, 6.013], [6.321, 5.083, 2.197], [6.473, 8.813, 5.896], [2.821, 6.412, 1.904], [2.148, 1.304, 0.625], [11.57, 8.018, 11.612], [2.352, 7.002, 10.069], [8.59, 7.967, 0.6], [10.817, 1.142, 13.202], [0.214, 10.43, 12.727], [2.22, 7.618, 6.753], [14.017, 1.774, 10.915], [7.833, 7.013, 11.076], [12.285, 10.929, 8.949], [3.72, 10.183, 1.208], [8.557, 11.241, 7.203], [4.057, 1.151, 6.656], [10.666, 11.174, 0.096], [12.641, 5.843, 0.426], [13.863, 13.57, 13.893]]}}, "structure_relaxed_by_dft": {"cubic_cell_side_angstrom": 14.472, "positions_angstrom": {"Ge": [[10.466, 5.53, 5.711], [8.136, 2.071, 11.202], [8.413, 12.026, 0.137], [2.274, 10.988, 9.681], [1.134, 6.659, 12.357], [7.041, 13.103, 6.361], [8.172, 1.596, 1.611], [12.297, 6.197, 2.682], [2.801, 5.223, 13.811], [2.832, 9.161, 4.991], [13.327, 12.455, 12.202], [9.321, 8.007, 3.662], [2.005, 13.351, 10.277], [5.465, 5.357, 11.442], [4.927, 7.95, 4.41], [3.422, 3.454, 6.935], [5.617, 5.459, 4.725], [2.881, 4.824, 9.723], [7.758, 10.006, 1.499], [5.94, 12.758, 11.518], [0.127, 9.749, 9.277], [13.361, 1.486, 13.321], [10.987, 8.637, 0.208], [4.196, 10.989, 8.174], [12.714, 4.735, 6.324], [5.124, 6.907, 1.229], [5.566, 9.096, 2.285], [14.225, 8.597, 11.469]], "Sb": [[11.327, 1.846, 4.019], [1.626, 8.745, 1.308], [12.302, 2.074, 6.714], [0.297, 13.324, 3.184], [8.888, 0.494, 5.551], [2.659, 13.224, 1.341], [7.011, 3.74, 12.924], [5.734, 13.096, 8.848], [11.799, 11.802, 5.061], [10.625, 13.001, 7.34], [3.274, 11.68, 5.771], [0.029, 3.829, 14.351], [4.076, 2.944, 1.462], [8.633, 13.57, 2.423], [8.348, 4.555, 7.03], [14.27, 8.435, 6.973], [4.842, 1.357, 3.793], [9.501, 5.661, 9.504], [9.552, 4.97, 13.465], [6.027, 1.508, 14.431], [11.693, 13.688, 2.855], [5.337, 8.557, 8.286], [5.504, 13.524, 2.205], [13.795, 2.898, 2.86], [11.202, 8.0, 9.013], [0.378, 0.813, 6.778], [10.987, 11.128, 11.703], [7.403, 2.599, 3.984], [3.417, 13.109, 12.664], [8.146, 14.12, 12.52], [13.416, 6.154, 8.507], [13.873, 13.899, 9.992], [5.835, 11.624, 4.447], [9.319, 2.012, 8.006], [10.403, 2.843, 0.785], [14.318, 5.356, 4.243], [3.844, 0.688, 9.498], [10.519, 3.396, 11.174], [3.081, 10.261, 12.16], [1.34, 1.359, 4.077], [14.445, 12.505, 5.96], [7.635, 9.476, 9.821]], "Se": [[1.393, 3.698, 8.226], [11.701, 8.548, 2.729], [6.154, 10.328, 11.892], [3.294, 4.372, 4.769], [4.702, 6.925, 13.286], [10.233, 5.096, 3.318], [9.886, 13.354, 10.716], [8.827, 10.447, 3.612], [4.833, 4.77, 8.345], [6.928, 2.025, 9.147], [14.106, 4.84, 11.863], [0.8, 9.376, 3.668], [3.416, 3.67, 11.751], [10.196, 7.865, 6.06], [6.302, 5.111, 2.304], [6.533, 8.918, 6.0], [2.793, 6.525, 1.982], [2.213, 1.254, 0.63], [11.905, 8.008, 11.625], [2.4, 7.048, 10.262], [8.621, 8.014, 0.497], [10.93, 1.153, 13.329], [0.297, 10.559, 12.913], [2.262, 7.69, 6.78], [14.112, 1.78, 11.08], [7.888, 7.056, 11.016], [12.561, 11.031, 9.121], [3.744, 10.283, 1.201], [8.574, 11.411, 7.156], [3.965, 1.12, 6.897], [10.766, 11.219, 0.08], [12.765, 5.819, 0.345], [13.999, 13.776, 14.097]]}}, "run_times": ["melt and quench on a learned NEP in LAMMPS, and an anneal on PET-MAD-S 1.6, 6 runs (97 to 103 atoms): 862 to 1,410 s each on 4 vCPUs (AMD EPYC).", "r²SCAN+rVV10 relaxation in VASP, 6 runs (97 to 103 atoms): 428 to 874 s each on 16 vCPUs (AMD EPYC, Intel Xeon).", "a step, with no result, 4 runs: 104 to 9,588 s each on 16 vCPUs (AMD EPYC).", "r²SCAN+rVV10 elastic constants in VASP, 6 runs (97 to 103 atoms): 618 to 1,106 s each on 16 vCPUs (AMD EPYC, Intel Xeon).", "HSE06 levels in VASP, 4 runs (97 to 103 atoms): 131 to 257 s each on 16 vCPUs (AMD EPYC, Intel Xeon).", "r²SCAN optical spectrum in VASP, 4 runs (97 to 103 atoms): 320 to 519 s each on 16 vCPUs (AMD EPYC, Intel Xeon)."]}